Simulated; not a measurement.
{"formula": "AgMnO3", "space_group": "Cmmm", "property": "electric field gradients and quadrupole couplings", "method": {"name": "r²SCAN+U (U = 1.7 eV on Mn)", "program": "dft", "known_error": "In our tests on 74 crystals, none a known magnet or with a U, 83 quadrupole couplings lay typically 10% from the measured ones, but small ones can be far off, and in four salts with nearly degenerate d orbitals Fe's Mössbauer splittings were mostly 1.6 to 3 times too large."}, "notes": ["The gradients are for atoms at rest. Vzz is the tensor's principal value of largest size. A coupling is the size of eQVzz/h, for the isotope's tabulated quadrupole moment Q (Stone, IAEA, INDC(NDS)-0833, 2021). A site's number counts its element's sites in the structure's order.", "The gradients are those of the magnetic state, whose order, uneven filling of the orbitals or slight distortion can give a site a gradient or an asymmetry that the structure's symmetry forbids. Where it makes a site's atoms differ, the largest is given. An NQR line leaves out the hyperfine field of that order, which would split it.", "The remaining notes are on the crystal's structure and ground state.", "r²SCAN+U can choose the wrong magnetic order, or give one to a crystal that really has none."], "caution": "The crystal's structure or ground state is in some doubt; see the notes after the results.", "structure": {"cell": {"a": 7.229, "b": 10.354, "c": 2.902}, "sites": [["Ag", "2a", 0, 0, 0], ["Ag", "2b", 0.5, 0, 0], ["Mn", "4f", 0.25, 0.25, 0.5], ["O", "4j", 0, 0.1798, 0.5], ["O", "8p", 0.2047, 0.3637, 0]], "relaxed_in": "r²SCAN+U (U = 1.7 eV on Mn)", "starting_structure": "a calculated one from the Alexandria database"}, "values": {"sites": {"Ag1": {"Vzz_1e21_V_per_m2": 11.5, "asymmetry": 0.63}, "Ag2": {"Vzz_1e21_V_per_m2": 11.6, "asymmetry": 0.04}, "Mn": {"Vzz_1e21_V_per_m2": 2.47, "asymmetry": 0.77, "Vzz_axis": "at 55° to its shortest bond (to O)", "isotope": "55Mn", "quadrupole_coupling_size_MHz": 19.7, "highest_NQR_line_MHz": 5.41}, "O1": {"Vzz_1e21_V_per_m2": -7.48, "asymmetry": 0.37, "isotope": "17O", "quadrupole_coupling_size_MHz": 4.63, "highest_NQR_line_MHz": 1.35}, "O2": {"Vzz_1e21_V_per_m2": -8.17, "asymmetry": 0.49, "isotope": "17O", "quadrupole_coupling_size_MHz": 5.06, "highest_NQR_line_MHz": 1.45}}}, "ground_state": {"method": "r²SCAN+U", "program": "dft", "energy_above_hull_meV_per_atom": 44, "magnetic_order": "ferrimagnetic"}, "notes_on_the_results": {"notes": ["By Löwdin's projections, Mn's d orbitals hold 4.96 electrons, and dxy + dx²−y² − (dxz + dyz)/2 − dz² is 0.00, with z along the axis of Vzz. These counts move charge from anions to cations, so they compare only between sites with like neighbours, and to about 0.03 electron. A positive imbalance makes Vzz more positive, but uneven p orbitals, which aren't counted, often outweigh it.", "At Ag1, Ag2, O1 and O2, a coarser mesh of k-points may change the gradient by up to a quarter, or by 0.04 × 10²¹ V/m² where it is small.", "The remaining notes are on the crystal's structure and ground state.", "The electrons with a U may settle in several states, and this is the lowest that a search found in this cell.", "The crystal comes out as a metal with its U, which suits insulators: a U favours moments, and an order of charges or orbitals that would open a gap can be missed."]}, "run_times": {"this_property": ["r²SCAN+U single point with electric field gradients, 2 runs (10 atoms, spin-polarised): 23 s (1,584 k-points) and 44 s (3,584 k-points) on 16 vCPUs (AMD EPYC).", "r²SCAN+U single point (10 atoms, 864 k-points, spin-polarised): 29 s on 16 vCPUs (Intel Xeon).", "Together these used 26 vCPU-minutes."]}}